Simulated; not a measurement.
{"formula": "ScRuAl4", "space_group": "Pmma", "property": "optical response and colour of a metal", "method": {"name": "r²SCAN", "program": "dft", "known_error": "In our tests on 21 metals, its reflectance near 633 nm missed the measured one by 4 percentage points in the median, but by 19 to 28 in copper, TiN and AuAl₂, and in an earlier test by 38 in VN."}, "notes": ["The spectrum is that of independent particles, without local fields or spin–orbit coupling. The free electrons' damping isn't calculated, but taken as 0.1 eV. The transitions between bands are smeared by 0.1 eV, and their lifetimes, which would smooth peaks and dips, are left out.", "A reflectance is a flat surface's at normal incidence, and the colour is that of its mirror reflection in daylight. They and ε are means over polarisations. The film is free-standing and has that mean ε, and the sunlight is AM1.5G. The sphere is far smaller than the wavelength, and a value for a range is a mean over photon energy.", "The lowest plasmon is taken as the first energy at which ε₁ rises through zero with an ε₂ under 2, or under 5 if that zero is sharp. The strongest peak of energy loss can lie far higher. Over 8 eV ε₁ often grazes zero, so the plasmon can be many eV wide, and another zero could have counted. Its energy hasn't been tested against measurement."], "structure": {"cell": {"a": 7.72, "b": 4.016, "c": 6.604}, "sites": [["Sc", "2e", 0.25, 0, 0.3817], ["Ru", "2e", 0.25, 0, 0.7937], ["Al", "2a", 0, 0, 0], ["Al", "2f", 0.25, 0.5, 0.05], ["Al", "4j", 0.0619, 0.5, 0.6886]], "relaxed_in": "r²SCAN", "starting_structure": "a calculated one from the Alexandria database"}, "values": {"unscreened_plasma_energy_of_free_electrons_eV": 3.88, "least_unscreened_plasma_energy_over_polarisations_eV": 3.37, "polarisation_of_plasmon_and_onset": "along b", "lowest_plasmon_eV": 16.5, "interband_onset_eV": null, "reflectance_percent": {"450 nm": 49, "550 nm": 53, "633 nm": 58, "650 nm": 58}, "permittivity_at_633_nm": {"ε1": -2.4, "ε2": 23}, "interband_ε2": {"0.5 eV": 22, "0.75 eV": 22, "1 eV": 24, "1.25 eV": 32, "1.5 eV": 33, "2 eV": 22, "3 eV": 15, "5 eV": 9.5}, "plasmonic_quality_−ε1/ε2_at_633_nm": 0.1, "colour_CIELAB": {"L*": 78, "a*": 2, "b*": 5, "C*": 5}, "sunlight_absorbed_by_an_opaque_piece_percent": 44, "daylight_through_a_10_nm_film_percent": 23, "width_of_hyperbolic_range_eV": 0.0, "absorption_of_a_small_sphere_in_water_um2_per_um3": {"400 to 700 nm": 14, "700 to 1350 nm": 4.1}, "mean_interband_ε2_from_800_to_2500_nm": 26}, "ground_state": {"method": "r²SCAN", "program": "dft", "energy_above_hull_meV_per_atom": 103, "magnetic_order": "none"}, "notes_on_the_results": {"notes": ["The free electrons' plasma energy is 3.88 eV (3.8 along a, 4.4 along b and 3.4 along c). The plasmon is given for light polarised along b, where the crystal conducts best. That polarisation's ε₁ first rises through zero at 0.92 eV, but with an ε₂ of 17 that is too damped to count as a plasmon. The lowest zero that is sharp, or has little loss, is the plasmon at 16.50 eV.", "Up to 8 eV, the mean ε₂ of the transitions between bands has a local peak of 34 at 1.4 eV. For light polarised along b, the ε₂ of the transitions between bands is already over 1 at 0.3 eV, the lowest energy that is looked at, so no onset is given. A clear window, in which it stays under 1 just above the plasmon, is looked for only where the plasmon lies under 5 eV.", "At 633 nm, by axis, ε is −1.5 + 25i along a, 0.50 + 20i along b and −6.2 + 25i along c. Depending on the polarisation, it reflects 58% along a, 54% along b and 62% along c, a contrast of 9 points by the unrounded values.", "The absorption of a small sphere of it in water has no strong, clear peak between 0.5 and 5 eV, but rises to 57 μm² per μm³ by 5 eV. The sphere's plasmon needs ε₁ near −3.5 and a small ε₂.", "From 1.61 eV to 2.79 eV, ε₁ is negative for one polarisation and positive for another, and that is the widest of several such stretches. But to count as hyperbolic it has to be larger in size than ε₂ in both, and no such range is 0.05 eV wide. Within that stretch it comes nearest at 2.16 eV, where ε is −2.2 + 21i along a, 3.0 + 17i along b and −3.5 + 19i along c."]}, "run_times": {"this_property": ["r²SCAN single point with independent-particle optics (12 atoms, 320 k-points, 160-point k-mesh for the optics, 121 bands, k·p interpolation between the k-points): 2.6 min on 4 vCPUs (Intel Xeon)."]}}